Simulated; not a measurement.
{"formula": "In3BiSe", "space_group": "P2_1/m", "property": "plasma frequency and Fermi velocity", "method": {"name": "r²SCAN+rVV10", "program": "The DFT code and BoltzTraP2 26.3.1", "known_error": "In our tests on 28 metals, its plasma frequencies missed the measured ones by 13% in the median and were mostly too high, most of all in the magnets Fe and FeSn, at 1.7 and 2.6 times the measured."}, "caution": "Some of these results are doubtful; see the notes after them.", "values": {"plasma_frequency_eV": null, "rms_fermi_velocity_1e5_m_per_s": null, "resistivity_times_mean_free_path_1e-16_ohm_m2": null}, "structure": {"cell": {"a": 6.88, "b": 4.4, "c": 10.348, "beta": 107}, "sites": [["In", "2e", 0.0309, 0.25, 0.1896], ["In", "2e", 0.3118, 0.25, 0.5364], ["In", "2e", 0.6664, 0.25, 0.9767], ["Bi", "2e", 0.4709, 0.25, 0.2182], ["Se", "2e", 0.9736, 0.25, 0.6491]], "relaxed_in": "r²SCAN+rVV10", "starting_structure": "a calculated one from the Alexandria database"}, "ground_state": {"method": "r²SCAN+rVV10", "program": "dft", "energy_above_hull_meV_per_atom": 61, "magnetic_order": "none"}, "notes_on_the_results": {"notes": ["BoltzTraP2 interpolated the bands from 10664 irreducible k-points. The sums over the Fermi surface are at 300 K, without spin–orbit coupling. The plasma frequency is Drude's, unscreened. All electrons are taken to have one mean free path λ, which isn't calculated. Correlations that make electrons heavier are left out. The figures below failed a check, so they are only a guide, and aren't given as values.", "The plasma frequency is 0.34 eV at 9° from the normal to the ab plane, 0.33 along b and 0.30 at 9° from a, with a root mean square of 0.32. The root-mean-square velocity is 3.41 × 10⁵ m/s. On their own k-mesh, these sums have 0.010 states per eV and atom at the Fermi level.", "The resistivity times λ is 1600 × 10⁻¹⁶ Ω m² along b, 1700 at 10° from the normal to the ab plane and 2000 at 10° from a, with a harmonic mean of 1800. A product of over 999 isn't given as a value, since it is only rough, and the k-mesh's noise can make it far too low.", "With under 0.02 states per eV and atom at the Fermi level the sums are unsure, since the k-meshes may miss or misjudge such small pockets of carriers.", "The remaining notes are on the crystal's structure and ground state.", "The ground state's bands, in r²SCAN+rVV10, touch or overlap only slightly, and that functional can close a real gap."]}, "run_times": {"this_property": ["r²SCAN+rVV10 single point with band energies, 2 runs (10 atoms, 80 k-points): 18 s (bands at 80 k-points) and 60 s (bands at 320 k-points) on 4 vCPUs (AMD EPYC 9R45).", "r²SCAN+rVV10 single point with band energies, 9 runs (10 atoms, 80 k-points): from 3 s (bands at 198 k-points) to 5 s (bands at 2,133 k-points) on one H100 GPU, summing to 37 s.", "r²SCAN+rVV10 single point with band energies, 5 runs (10 atoms, 80 k-points): from 26 s (bands at 532 k-points) to 95 s (bands at 1,416 k-points) on 16 vCPUs, summing to 5.2 min.", "BoltzTraP2, band interpolation and Boltzmann transport, 4 runs (10 atoms, 4 bands): from 2 s (80 irreducible k-points) to 8 s (1,416 irreducible k-points) on 4 vCPUs (Intel Xeon), summing to 15 s.", "BoltzTraP2, band interpolation and Boltzmann transport, 2 runs (10 atoms, 4 bands): 35 s (3,844 irreducible k-points) and 5.1 min (10,664 irreducible k-points) on 32 vCPUs.", "Together these used 4.5 vCPU-hours and 37 s of an H100."]}}